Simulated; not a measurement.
{"formula": "GaN", "space_group": "F-43m", "property": "point defect", "of": {"defect": "Fe on Ga's site"}, "method": {"name": "HSE06 supercell at one k-point, with the atoms held where r²SCAN left them after a search in PBEsol, and corrected for its size", "program": "VASP 6.6.1, with our DFT code for the band gap and the permittivities, and pydefect 0.10.1 for the correction", "known_error": "Twelve levels of V to Ni in five semiconductors, none an oxide or halide, lay 0.2 eV too near the valence band on average and up to 0.75."}, "notes": ["Where Fe has a partly filled d or f shell, its levels are less sure, since its structures and spins are r²SCAN's, and a hybrid too can misplace such a shell.", "Only the nearest neighbours are listed, so longer bonds may be left out.", "The remaining notes are on the crystal's structure and ground state.", "The gap in r²SCAN is typically 20 to 30% too narrow, by our tests."], "caution": "Some of these results are doubtful; see the notes after them.", "structure": {"cell": {"a": 4.498}, "sites": [["Ga", "4a", 0, 0, 0], ["N", "4c", 0.25, 0.25, 0.25]], "relaxed_in": "r²SCAN", "starting_structure": "a calculated one from the Open Quantum Materials Database"}, "values": {"host_band_gap_eV": 3.0, "stable_charges": [1, 0, -1], "transition_levels": [{"charges": "+1/0", "above_valence_band_eV": 0.19, "below_conduction_band_eV": 2.82}, {"charges": "0/-1", "above_valence_band_eV": 2.79, "below_conduction_band_eV": 0.21}]}, "measured": ["Measured on GaN (P63mc): defect level below the conduction band 0.58 eV (for Fe, acceptor, Ga site, trap E3, DLTS activation energy).", "Measured on GaN (P63mc): defect level below the conduction band 0.58 eV (for Fe, acceptor, Ga site, electron trap E3, DLTS).", "Measured on GaN (P63mc): defect level below the conduction band 0.5 eV (for Fe, acceptor-like trap, approximate)."], "ground_state": {"method": "r²SCAN", "program": "our DFT code", "energy_above_hull_meV_per_atom": 7, "magnetic_order": "none"}, "repeats": [{"of": "the study of a defect in HSE06", "report": ["Our DFT code repeated one HSE06 run for each charge that counts, on the structure that was picked from VASP's runs, with its own PAW files. Counting from the valence-band top, it has (+1/0) at 0.19 eV (0.19 eV); (0/−1) at 2.86 eV (2.79 eV). VASP's values are in brackets. The gap, the step from the supercell's k-point to the true valence-band top and the permittivity weren't repeated. Our DFT code's orbitals weren't examined, so VASP's runs decide which states count."], "run_times": {"this_calculation": ["Our DFT code, HSE06 single point, 6 runs (54 atoms, 1 k-point): from 30 s to 75 s (spin-polarised, charged cell) on 16 vCPUs (AMD EPYC), summing to 5.4 min.", "pydefect, finite-size charge corrections, 4 runs: 2 s each on 4 vCPUs (Intel Xeon), summing to 8 s.", "Our DFT code, r²SCAN single point with band energies (2 atoms, 9×9×9 k-mesh, bands at 26 k-points): 4 s on 4 vCPUs (AMD EPYC).", "Together these used 87 vCPU-minutes."]}}], "notes_on_the_results": {"notes": ["Charges from +3 to −3 were calculated, in a supercell of 54 atoms whose images lie 9.5 Å apart. There, at one mean-value k-point, away from Γ, VASP relaxed 31 defect structures with PBEsol, and then, with r²SCAN, the best at each charge that the defect held. A relaxation stops, often at its first step in the second functional, once it is predicted to gain under 4 meV more in the first or 8 meV in the second, and that gain is counted. One that runs out of steps may have up to 50 meV left. The size correction (after Kumagai and Oba) uses a static permittivity of 9.9.", "VASP then ran HSE06 on five of the defect's structures and on the perfect cell, with the atoms held. Those are the states that were stable in r²SCAN or might become so, and the hybrid hasn't tested any other charge. The valence-band top is the perfect cell's highest level, moved by r²SCAN's step from its k-point to the true top, and the gap of 3.0 eV is HSE06's by our DFT code.", "As the Fermi level rises through the gap, the defect's charge goes from +1 to 0, then −1. (+1/0) lies 0.19 eV above the valence-band top and 2.82 eV below the conduction-band bottom. (0/−1) lies 2.79 eV above the valence-band top and 0.21 eV below the conduction-band bottom.", "Counting from the valence-band top, the study from r²SCAN's energies, in the same gap, has (+2/+1) at 0.06 eV; (+1/0) at 0.66 eV.", "At a charge of −1, with four unpaired electrons and 94% of the atoms' spin on one Fe, it has 4 N at 2.01 Å, where Ga had 4 N at 1.95 Å. At a charge of 0, with five unpaired electrons and 86% of the atoms' spin on one Fe, it has 4 N at 1.96 Å, where Ga had 4 N at 1.95 Å. At a charge of +1, with four unpaired electrons and 87% of the atoms' spin on one Fe, it has 4 N at 1.90 to 1.93 Å, where Ga had 4 N at 1.95 Å.", "HSE06 often makes so wide a gap too narrow, by a few tenths of an eV or, in the widest, by over 2 eV, so levels may lie further from one edge or both than is given, and one just inside the true gap may be missed.", "The remaining notes are on the crystal's structure and ground state.", "The crystal lies 7 meV per atom above another structure of this formula, one from the Materials Project in space group P6_3mc."]}, "run_times": {"this_property": ["Our DFT code, r²SCAN single point (2 atoms, 7×7×7 k-mesh): 3 s on 4 vCPUs (Intel Xeon 6975P-C).", "Our DFT code, HSE06 single point (2 atoms, 7×7×7 k-mesh): 2 s on 16 vCPUs (AMD EPYC).", "Our DFT code, r²SCAN single point with band energies (2 atoms, 9×9×9 k-mesh, bands at 4 k-points): 5 s on 4 vCPUs (AMD EPYC).", "Our DFT code, r²SCAN DFPT Γ-point phonons, permittivity and Born charges with their ground state (2 atoms, 9×9×9 k-mesh, 9×9×9 k-mesh for the density and further k-points of its own for the field's response): 14 s on 4 vCPUs (Intel Xeon Platinum 8124M).", "pydefect, finite-size charge corrections, 40 runs: 2 to 3 s each on 4 vCPUs, summing to 84 s.", "Its runs, timed or not, include those on the perfect crystal, and the semilocal search for the defect's structures."]}}